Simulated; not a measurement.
{"material": "amorphous SiO₂/largely crystalline HfO₂ with an oxide layer of 50% Nd and 50% Sc, at 3.6×10¹⁴ cations/cm²", "family": "thinner and thicker dipole layers between amorphous silica and largely crystalline hafnia", "design": {"dopant": "Sc", "codopant": "Nd", "share": 50, "cations": 4}, "added_cations_1e14_per_cm2": {"Nd": 1.81, "Sc": 1.81}, "method": "Learned potentials made this structure. NEP89 quenched the two films, and PET-MAD relaxed them, and then, with every mass set to 25 u, melted the middle of the stack at 5000 K, held it at 3200 K for 4.5 ps, cooled it to 1400 K in 9 ps and then to 100 K, and relaxed it. r²SCAN in our DFT code at 500 eV (PAW, Γ point, dipole correction) then relaxed it for up to 12 steps, towards 0.12 eV/Å. Atoms tagged 0 stayed where the potentials put them, and those tagged 2 moved as one body. The undoped stacks' and crystalline oxides' values were calculated beforehand in our DFT code, with the same PAW files. A threshold shift is the vacuum step of a blank, which is the same stack with a layer of HfO₂, less this stack's. The learned potential is poor for open 4f shells, so it melted La in place of Nd, and only the DFT relaxation tells the two apart. There Nd is trivalent, with its 4f electrons held in the core, so their levels are left out of the gap. The blank's layer has as many cations as this one. What HSE06 adds to the blank is taken from a blank with eight. No cell was tested for whether bonds still join the silica to the hafnia.", "check_against_measurements": "At this dose the method failed its check. With La, Al and Y, mean shifts from the blank were 0.165 V off, where predicting no shift gives 0.166, though the three came out in the measured order. From the stack with no layer, which wasn't the check's zero, they were 0.05 V off. The measured values were interpolated or scaled from other doses, and the other elements and quantities are unchecked at this one. No measured shift was compared for Nd. Measured with Sc alone, in other stacks: −0.05 V for a whole film of its oxide, with fixed charge taken out (Adachi et al., ECS Transactions 11(4), 157, 2007).", "limits": "There is no silicon channel, gate metal or fixed charge, and the layer was put at the interface by hand. The potentials have no explicit long-range electrostatics. PET-MAD's energies favour large dipoles more than r²SCAN's do, so it probably exaggerates differences between layers. The slab's free faces can set its gap. The melt's height is fixed by an assumed volume for each oxide, which the added thickness mostly repeats.", "note": "This is one small glass. Its step scatters from glass to glass by 0.6 to 1.2 V, depending on the layer, so only the mean of many is a prediction. A state's shares are as our DFT code divides it among the atoms, and another division would give other shares.", "caution": "Some of these results are doubtful; see the notes after them.", "zero_of_the_shifts": "The blank only adds HfO₂ to HfO₂, which should shift nothing, yet its vacuum step lies 0.21 ± 0.05 V from that of the stack with no layer, for an unknown cause. So the zero of these shifts is unsure by about that much, and those from the blank were mostly more negative than the measured ones.", "threshold_shift_of_all_cells_V": {"mean": -0.239, "standard_error": 0.07, "cells": 127, "mean_from_the_stack_with_no_layer": -0.028}, "r2SCAN": {"vacuum_step_hafnia_less_silica_eV": -0.724, "slab_gap_eV": 3.857, "highest_filled_state_shares": {"O": 0.96, "Si": 0.0, "Hf": 0.04, "Sc": 0.0, "Nd": 0.0}, "lowest_empty_state_shares": {"O": 0.24, "Si": 0.02, "Hf": 0.08, "Sc": 0.65, "Nd": 0.01}, "threshold_shift_V": -0.526, "largest_force_left_eV_per_angstrom": 0.068, "dopants": {"Nd": {"effective_coordination_number": 5.48, "oxygen_bond_angstrom": 2.399, "share_of_its_oxygens_on_Si": 0.58, "share_of_its_oxygens_on_Hf": 0.67}, "Sc": {"effective_coordination_number": 3.93, "oxygen_bond_angstrom": 2.039, "share_of_its_oxygens_on_Si": 0.86, "share_of_its_oxygens_on_Hf": 0.29}}, "Si_O_Si_bridges": 41, "oxygens_on_one_Si": 15, "O_O_bonds": 0}, "structure_from_the_learned_potentials": {"cell_angstrom": [10.5, 10.5, 28.0], "elements": "O O Si O O O O O O Si Si Si Si O O Si O Si O O O Si Si O O Si O O Si O O O O Si O Si Si O O Si O O O O O O O O Si O O O Si O O O O Si Si Si Si O Si Si O O O O O Si O O Hf O O Hf O Hf Hf O O O Hf Hf O O Hf O Hf O Hf O O O Hf O Hf O O O O O Hf O O O O O O O O O O O O O O O O Hf O O Hf Hf O O O Hf O O Hf Hf O O O Hf O O Hf Hf O Hf Hf Hf O Sc O O O Nd O Sc O Nd", "tags": "1100100101001000111011101110101010011110011010010110010101100001001110102121212121212111222222121111122122221112111121111112112222112222122121221111111111", "positions_angstrom": [[10.344, 9.519, 15.327], [2.314, 4.453, 14.017], [0.344, 5.976, 6.327], [9.718, 9.804, 5.516], [4.265, 2.645, 10.515], [4.152, 6.838, 8.014], [7.251, 0.693, 5.4], [1.035, 2.458, 10.748], [0.529, 8.757, 7.634], [7.25, 1.262, 10.831], [0.458, 9.596, 9.006], [3.5, 6.407, 6.587], [2.049, 5.719, 14.919], [6.832, 5.11, 6.877], [0.654, 3.058, 8.059], [5.507, 4.121, 6.746], [7.201, 10.467, 9.83], [8.849, 4.785, 12.798], [7.868, 5.731, 9.217], [6.113, 8.684, 8.02], [0.25, 1.048, 12.568], [5.46, 3.513, 9.82], [7.046, 5.785, 10.627], [4.323, 5.068, 6.13], [9.421, 6.303, 12.885], [3.04, 9.206, 10.771], [5.107, 7.897, 16.744], [5.189, 3.599, 8.254], [0.378, 2.093, 9.314], [5.562, 2.706, 5.874], [7.127, 7.29, 11.243], [8.28, 10.356, 7.603], [5.89, 0.795, 11.675], [6.818, 10.139, 8.286], [4.544, 0.043, 5.484], [9.965, 2.165, 11.575], [4.391, 1.423, 11.556], [2.382, 9.388, 14.323], [9.819, 9.03, 10.037], [5.759, 1.071, 6.037], [3.595, 9.379, 7.634], [1.369, 6.958, 14.046], [5.602, 5.04, 10.391], [9.48, 6.137, 7.257], [3.373, 0.204, 11.297], [8.721, 3.647, 7.607], [3.735, 7.748, 5.625], [1.85, 9.219, 9.754], [0.486, 8.895, 6.0], [9.367, 2.099, 9.99], [7.775, 4.729, 11.615], [1.92, 6.02, 6.805], [4.563, 8.34, 8.438], [6.802, 2.642, 10.111], [1.916, 9.595, 5.555], [4.111, 2.021, 13.041], [0.292, 7.362, 5.431], [1.657, 8.385, 13.271], [4.868, 1.33, 14.375], [8.717, 0.44, 6.132], [3.476, 9.358, 6.006], [0.119, 4.393, 5.848], [10.071, 3.192, 6.842], [4.842, 6.961, 15.425], [9.642, 1.796, 6.13], [0.574, 0.648, 8.63], [2.691, 8.238, 12.029], [3.56, 1.601, 15.33], [6.193, 2.158, 14.92], [8.234, 5.179, 7.744], [8.399, 1.378, 12.017], [5.866, 0.78, 7.633], [6.58, 5.911, 21.073], [2.632, 3.498, 17.722], [4.831, 7.024, 20.782], [6.919, 3.998, 15.695], [6.579, 4.538, 22.545], [6.766, 6.905, 17.49], [1.333, 3.247, 22.173], [8.334, 0.254, 16.793], [3.082, 4.538, 22.544], [6.606, 0.481, 18.917], [8.332, 8.498, 22.169], [3.587, 1.886, 17.386], [1.334, 9.753, 20.587], [9.933, 1.661, 15.0], [8.576, 4.427, 18.504], [10.302, 3.309, 18.029], [3.08, 5.911, 21.071], [3.081, 9.788, 22.545], [10.081, 0.664, 21.069], [10.081, 4.541, 22.546], [3.081, 2.097, 22.6], [6.581, 7.347, 22.598], [1.382, 8.038, 18.876], [1.333, 4.502, 20.59], [9.538, 0.026, 13.805], [9.99, 8.382, 19.05], [8.256, 8.062, 16.902], [5.798, 5.676, 15.879], [4.995, 0.16, 16.847], [8.329, 4.502, 20.59], [8.332, 3.247, 22.173], [10.061, 5.71, 18.916], [10.081, 2.099, 22.597], [3.08, 7.347, 22.596], [4.831, 1.776, 20.783], [10.081, 7.35, 22.597], [9.833, 0.563, 18.847], [5.374, 2.867, 17.27], [9.923, 3.569, 12.482], [8.33, 9.752, 20.585], [1.451, 0.951, 16.764], [8.068, 9.223, 13.09], [8.196, 5.412, 16.74], [0.904, 7.86, 16.907], [8.331, 7.027, 20.782], [6.555, 8.429, 18.803], [6.843, 5.557, 18.929], [6.624, 1.272, 17.109], [3.518, 0.703, 18.963], [7.99, 2.887, 17.088], [9.98, 1.546, 17.086], [6.581, 0.662, 21.073], [0.988, 5.339, 16.123], [2.501, 6.276, 18.843], [10.08, 9.79, 22.539], [1.332, 8.498, 22.169], [4.831, 9.749, 20.588], [1.333, 1.779, 20.782], [8.464, 9.468, 18.51], [1.318, 4.8, 18.158], [4.832, 4.5, 20.588], [6.582, 2.097, 22.599], [6.582, 9.788, 22.544], [4.832, 8.495, 22.172], [2.855, 9.042, 17.91], [8.331, 1.778, 20.782], [3.081, 0.662, 21.074], [1.714, 9.534, 16.171], [1.331, 7.027, 20.781], [4.795, 9.518, 18.46], [10.08, 5.913, 21.074], [4.832, 3.246, 22.171], [8.086, 4.428, 14.202], [6.081, 8.943, 12.916], [5.358, 7.517, 14.025], [3.338, 6.442, 15.531], [0.174, 8.883, 12.816], [9.689, 7.046, 15.463], [4.378, 8.606, 10.044], [9.084, 8.067, 11.63], [5.301, 10.329, 14.037], [1.642, 2.367, 14.034]]}, "structure_after_r2SCAN": {"cell_angstrom": [10.5, 10.5, 28.0], "elements": "O O Si O O O O O O Si Si Si Si O O Si O Si O O O Si Si O O Si O O Si O O O O Si O Si Si O O Si O O O O O O O O Si O O O Si O O O O Si Si Si Si O Si Si O O O O O Si O O Hf O O Hf O Hf Hf O O O Hf Hf O O Hf O Hf O Hf O O O Hf O Hf O O O O O Hf O O O O O O O O O O O O O O O O Hf O O Hf Hf O O O Hf O O Hf Hf O O O Hf O O Hf Hf O Hf Hf Hf O Sc O O O Nd O Sc O Nd", "tags": "1100100101001000111011101110101010011110011010010110010101100001001110102121212121212111222222121111122122221112111121111112112222112222122121221111111111", "positions_angstrom": [[10.293, 9.481, 15.257], [2.197, 4.432, 13.948], [0.344, 5.976, 6.327], [9.718, 9.804, 5.516], [4.264, 2.65, 10.497], [4.152, 6.838, 8.014], [7.251, 0.693, 5.4], [1.042, 2.481, 10.735], [0.529, 8.757, 7.634], [7.252, 1.277, 10.83], [0.458, 9.596, 9.006], [3.5, 6.407, 6.587], [1.975, 5.712, 14.837], [6.832, 5.11, 6.877], [0.654, 3.058, 8.059], [5.507, 4.121, 6.746], [7.187, 10.477, 9.832], [8.826, 4.8, 12.811], [7.87, 5.727, 9.214], [6.113, 8.684, 8.02], [0.27, 1.099, 12.576], [5.463, 3.522, 9.82], [7.038, 5.796, 10.617], [4.323, 5.068, 6.13], [9.356, 6.332, 12.958], [3.034, 9.193, 10.76], [5.031, 7.883, 16.688], [5.189, 3.599, 8.254], [0.38, 2.093, 9.315], [5.562, 2.706, 5.874], [7.12, 7.306, 11.213], [8.28, 10.356, 7.603], [5.882, 0.828, 11.674], [6.818, 10.139, 8.286], [4.544, 0.043, 5.484], [9.986, 2.205, 11.574], [4.371, 1.428, 11.535], [2.332, 9.408, 14.301], [9.794, 9.045, 10.011], [5.759, 1.071, 6.037], [3.595, 9.379, 7.634], [1.301, 6.982, 14.006], [5.596, 5.048, 10.388], [9.48, 6.137, 7.257], [3.376, 0.199, 11.248], [8.721, 3.647, 7.607], [3.735, 7.748, 5.625], [1.839, 9.192, 9.753], [0.486, 8.895, 6.0], [9.371, 2.104, 9.991], [7.774, 4.757, 11.609], [1.92, 6.02, 6.805], [4.563, 8.34, 8.438], [6.809, 2.658, 10.107], [1.916, 9.595, 5.555], [4.036, 2.011, 13.013], [0.292, 7.362, 5.431], [1.622, 8.404, 13.237], [4.813, 1.345, 14.343], [8.717, 0.44, 6.132], [3.476, 9.358, 6.006], [0.119, 4.393, 5.848], [10.071, 3.192, 6.842], [4.794, 6.953, 15.362], [9.642, 1.796, 6.13], [0.574, 0.648, 8.63], [2.695, 8.239, 12.029], [3.509, 1.615, 15.3], [6.135, 2.174, 14.873], [8.234, 5.179, 7.744], [8.404, 1.397, 12.015], [5.866, 0.78, 7.633], [6.523, 5.88, 21.031], [2.554, 3.505, 17.577], [4.774, 6.993, 20.74], [6.879, 3.998, 15.675], [6.522, 4.507, 22.504], [6.71, 6.905, 17.434], [1.275, 3.216, 22.132], [8.29, 0.259, 16.742], [3.025, 4.507, 22.502], [6.56, 0.464, 18.874], [8.274, 8.466, 22.127], [3.547, 1.894, 17.354], [1.276, 9.721, 20.545], [9.92, 1.666, 14.981], [8.529, 4.438, 18.468], [10.26, 3.317, 17.998], [3.023, 5.88, 21.029], [3.023, 9.757, 22.503], [10.024, 0.633, 21.027], [10.024, 4.509, 22.504], [3.024, 2.066, 22.558], [6.524, 7.316, 22.556], [1.312, 8.02, 18.85], [1.275, 4.471, 20.548], [9.512, 0.046, 13.759], [9.924, 8.38, 19.021], [8.202, 8.062, 16.86], [5.769, 5.681, 15.802], [4.947, 0.16, 16.804], [8.272, 4.471, 20.549], [8.274, 3.216, 22.131], [10.014, 5.714, 18.875], [10.024, 2.068, 22.556], [3.023, 7.316, 22.554], [4.774, 1.744, 20.741], [10.024, 7.319, 22.555], [9.779, 0.552, 18.807], [5.328, 2.865, 17.232], [9.919, 3.611, 12.468], [8.272, 9.721, 20.543], [1.393, 0.937, 16.704], [8.037, 9.262, 13.046], [8.162, 5.422, 16.697], [0.826, 7.848, 16.882], [8.273, 6.995, 20.74], [6.49, 8.417, 18.749], [6.798, 5.561, 18.88], [6.58, 1.267, 17.081], [3.464, 0.694, 18.915], [7.946, 2.885, 17.075], [9.929, 1.554, 17.076], [6.523, 0.63, 21.031], [0.909, 5.367, 16.052], [2.443, 6.254, 18.797], [10.023, 9.759, 22.497], [1.275, 8.466, 22.128], [4.773, 9.718, 20.546], [1.275, 1.748, 20.74], [8.398, 9.45, 18.461], [1.262, 4.805, 18.084], [4.775, 4.469, 20.546], [6.525, 2.066, 22.557], [6.524, 9.757, 22.502], [4.774, 8.464, 22.13], [2.788, 9.022, 17.878], [8.274, 1.747, 20.74], [3.023, 0.63, 21.032], [1.641, 9.516, 16.143], [1.273, 6.996, 20.739], [4.728, 9.508, 18.406], [10.023, 5.881, 21.032], [4.775, 3.215, 22.129], [8.059, 4.385, 14.189], [6.054, 8.979, 12.882], [5.343, 7.54, 13.984], [3.302, 6.398, 15.424], [0.165, 8.93, 12.741], [9.663, 7.04, 15.458], [4.376, 8.595, 10.04], [9.059, 8.088, 11.619], [5.246, 10.343, 14.008], [1.591, 2.34, 14.096]]}, "notes_on_the_results": {"known_limit": "Where our DFT code holds a lanthanide's 4f shell in the core, it uses pslibrary's PAW files with an added f projector. That projector was set by agreement with VASP, so a repeat in VASP isn't wholly independent. "}, "run_times": ["melt and quench of 2 cells with the learned potential PET-MAD, 64 runs (154 atoms): 2,997 to 4,966 s each on 4 vCPUs (AMD EPYC, Intel Xeon).", "r²SCAN relaxation in our DFT code, 128 runs (154 atoms): 98 to 805 s each on 16 vCPUs (AMD EPYC, Intel Xeon).", "HSE06 single point in our DFT code, 4 runs (154 atoms): 372 to 585 s each on 16 vCPUs (AMD EPYC)."]}